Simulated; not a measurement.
{"property": "core-level binding energies and their shifts (XPS)", "surface": "bare bixbyite In₂O₃(111)", "species": "HF (hydrogen fluoride), after a reaction on the surface. It is split into F (bonded to the surface's In) and H (bonded to the surface's O). Within the adsorbate 1 F–H bond opened.", "structure_from": "r²SCAN+rVV10 in our DFT code relaxed it, after a search with a learned potential. That search was for the whole adsorbate and met this product on the way, so other products may lie lower, and the barrier to it wasn't calculated. In that functional it lies at -2.17 eV from the clean slab and the free adsorbate.", "series": ["Core levels of the products of the adsorption of the hydrides of C, N, O and F on bare bixbyite In₂O₃(111), changing the element", "Core levels of the products of the adsorption of the hydrogen halides on bare bixbyite In₂O₃(111), changing the halogen", "Core levels of the products of the adsorption of fluorinating gases on bare bixbyite In₂O₃(111), changing the gas", "Core levels of the products of the adsorption of HF on bare oxides, changing the oxide", "Core levels of the products of the adsorption of HF on bixbyite In₂O₃(111), changing how the surface is ended"], "slab": "The slab was cut from the bulk crystal, with 3 trilayers, of which the lowest is held. Its back is bare and relaxed. Here its cell has 72 O, 48 In, F and H in all, on 1.78 nm², which makes 0.56 of the added species per nm².", "definition": "A binding energy is the energy that takes one electron out of that atom's core shell, with the other electrons relaxed and the nuclei held, as in the main line of an X-ray photoelectron spectrum (XPS). It counts from the clean face's vacuum level, with the substrate's own lines held where they are on the clean face, as spectra are aligned in practice. A measured spectrum counts from the sample's Fermi level, and so lies several eV lower, so it's the distances between the lines here, the substrate's included, that compare with one. A shift is this line less the other, so that a positive one is a higher binding energy. Its initial-state part is the change in the depth of the shell's Kohn–Sham level without a hole, and its final-state part is the rest, which is negative where the hole is better screened. Satellites, multiplets and vibrations are left out.", "method": "Plane-wave PAW DFT in VASP 6.6.1, in r²SCAN, HSE06 and PBEsol, all on that one structure, with a cutoff of 450 eV, real-space projectors, Gaussian smearing of 0.05 eV, the Γ point, and the Coulomb kernel cut off across the vacuum. The PAW files are O, In_d, F and H. Each energy is the difference of two self-consistent total energies, with and without the hole (ΔSCF). The hole is spherical and has no spin, and the rest of the core is frozen. The runs have no spin. The electron leaves the slab. Our own classical correction turns the thin slab, with a hole in every cell, into a thick solid with one hole. It treats the hole as a charge in a layered dielectric (after Komsa and Pasquarello, Phys. Rev. Lett. 110, 095505, 2013), whose permittivity is the slab's own answer to a field in r²SCAN. With a hole the bands' fillings are held, with few or no empty bands, so VASP's warnings of too few bands and of their order are expected. The energy is minimised until a step gains under 3 meV, or for at most 16 steps (twice, if those still gain over 30), in PBEsol from the ground state's orbitals, and then in each other functional from the last one's. That aims at the state which grows out of the ground state, though where the hole pulls an empty level down, electrons can drift into it. Charges are Bader's, from critic2, and count the hole's own. They're only a rough guide to a shift, since a hole makes its atom's basin swell, and the border between two atoms of one element moves easily. So a species' gain of Bader electrons overstates what the hole draws from the slab, most of all where its atom is bonded to the surface. A bond here is a distance within about 0.4 Å of the sum of two covalent radii.", "scale": "The calculation gives only differences, so each functional is made to match one measured line of each element, which no shift depends on: F 1s at 694.31 eV in HF gas (as given by Beach, 1985); In 3d5/2 at 443.9 eV from the Fermi level in indium (as given by the X-Ray Data Booklet), with HSE06 made to match r²SCAN on InMe3 gas instead; O 1s at 539.9 eV in H2O gas (as given by Ozaki et al., 2016). ", "known_errors": "Our lab check was on OH, water and small molecules on oxides, half of them on TiO₂. r²SCAN missed 14 measured shifts between two lines of one element in one sample by 0.30 eV on average, or 11% of their mean size (HSE06 by 0.31 eV and PBEsol by 0.29 eV), and by 1.1 at most, and had the right sign in 14 of the 14 of 0.2 eV or more. It missed 4 distances between lines of unlike elements by 0.34 eV on average, or 0.16% (HSE06 by 0.26 eV and PBEsol by 0.53 eV), and by 0.5 at most. That met our own marks. It had no case like this one, with such a species on this sort of substrate, so these values' errors may be larger. The scale of In is set in a metallic crystal, and carries over to other materials less well. On such scales r²SCAN's binding energies of gases were off from measurements by -0.1 to +0.1 eV for Sn, -1.2 to -0.3 eV for Ti, -1.1 to -0.3 eV for Cr, +0.3 to +0.4 eV for Fe and +0.2 to +0.9 eV for Co (at most 0.3%), and no other element was tested. A distance between such a line and another element's has that error too, and shifts between like compounds should be surer. On the molecules by which we chose the PAW files, r²SCAN's shifts differed on average from those of all-electron PySCF, whose whole core relaxes, by 0.03 eV for F (3%; 8 molecules; 0.01 eV in the final-state part alone), 0.04 eV for In (2%; 3 molecules; 0.08 eV in the final-state part alone) and 0.03 eV for O (2%; 8 molecules; 0.05 eV in the final-state part alone). In tests on a few insulators and semiconductors, a line moved by 0.03 eV on average and 0.16 at most with the holes twice as far apart, at the same coverage (21 holes, in PBEsol); by 0.03 eV on average and 0.10 at most with a thicker slab (9 holes, in PBEsol); by 0.01 eV on average and 0.08 at most with a finer k-mesh (15 holes, in PBEsol); by 0.03 eV on average and 0.13 at most with a cutoff of 600 eV and exact projectors (9 holes, in r²SCAN). Between our thin slabs of one compound, the distance of the substrate's own lines from each other varies by up to about 0.4 eV (0.7 in SrTiO₃). No shift of a surface species from a free molecule was checked against measurements, and such a one also has the error of the face's vacuum level. The lines are for this coverage, and include the field of the species in the other cells. In three PBEsol tests outside metals, a quarter of the coverage moved a line by 0.14 to 0.37 eV, or 14 to 27% of the species' change to the vacuum level. A line also depends on its structure: bonds 0.02 Å shorter moved one molecule's Hf 4f by 0.22 eV.", "substrate": {"about": "Its own lines are of a hole on one atom near the clean slab's middle, which is only 4 Å under its outermost atoms, moved by their initial-state shifts to the mean of that element's atoms there.", "binding_energy_eV": {"In 3d5/2": {"r²SCAN": 449.37, "HSE06": 449.38, "PBEsol": 449.3}, "O 1s": {"r²SCAN": 534.94, "HSE06": 534.9, "PBEsol": 535.11}}, "standard_deviation_of_those_atoms'_levels_in_r²SCAN_eV": {"In": 0.1, "O": 0.14}, "electronic_permittivity_in_the_slab's_middle_in_r²SCAN": 4.5, "change_of_the_vacuum_level_from_the_clean_face's_in_r²SCAN_eV": -0.13}, "lines": [{"line": "F 1s", "atom": "F1", "which_is": "F, bonded to 2 In of the surface", "atoms_like_it_with_itself": 1, "bond_lengths_ang": {"surface In": [2.22, 2.29]}, "height_over_the_clean_face's_outermost_heavy_atom_ang": 0.3, "binding_energy_eV": {"r²SCAN": 688.73, "HSE06": 688.62, "PBEsol": 688.69}, "shifts": [{"from": "free HF's F bonded to H", "eV": {"r²SCAN": -5.58, "HSE06": -5.7, "PBEsol": -5.62}, "initial-state_part_in_r²SCAN_eV": -1.58, "final-state_part_in_r²SCAN_eV": -4.0}], "in_r²SCAN": {"bader_charge_without_and_with_the_hole_e": [-0.79, -0.03], "species'_gain_of_bader_electrons_with_the_hole": 0.24, "correction_for_the_hole's_images_already_included_eV": 1.74}}, {"line": "In 3d5/2", "atom": "In2", "which_is": "surface In bonded to 5 O, and to F of the species", "atoms_like_it_with_itself": 2, "bond_lengths_ang": {"O": [2.11, 2.15, 2.15, 2.22, 2.3], "species F": [2.22]}, "height_over_the_clean_face's_outermost_heavy_atom_ang": -0.8, "binding_energy_eV": {"r²SCAN": 449.58, "HSE06": 449.61, "PBEsol": 449.5}, "shifts": [{"from": "the substrate's own line", "eV": {"r²SCAN": 0.21, "HSE06": 0.22, "PBEsol": 0.21}, "initial-state_part_in_r²SCAN_eV": -0.04, "final-state_part_in_r²SCAN_eV": 0.25}], "in_r²SCAN": {"bader_charge_without_and_with_the_hole_e": [1.97, 2.41], "range_of_the_like_atoms'_initial-state_shifts_from_this_one_eV": [0.0, 0.13], "correction_for_the_hole's_images_already_included_eV": 1.64}}, {"line": "O 1s", "atom": "O3", "which_is": "surface O bonded to H and 3 In", "atoms_like_it_with_itself": 1, "bond_lengths_ang": {"H": [0.96], "In": [2.3, 2.32, 2.33]}, "height_over_the_clean_face's_outermost_heavy_atom_ang": 0.1, "binding_energy_eV": {"r²SCAN": 537.12, "HSE06": 537.06, "PBEsol": 537.12}, "shifts": [{"from": "the substrate's own line", "eV": {"r²SCAN": 2.18, "HSE06": 2.16, "PBEsol": 2.01}, "initial-state_part_in_r²SCAN_eV": 1.0, "final-state_part_in_r²SCAN_eV": 1.18}], "in_r²SCAN": {"bader_charge_without_and_with_the_hole_e": [-1.32, -0.84], "correction_for_the_hole's_images_already_included_eV": 1.73}}], "agreement_of_the_functionals": {"shifts_whose_sign_they_agree_on": 3, "shifts_whose_sign_they_disagree_on": 0, "their_mean_span": "0.10 eV, or 4% of the shifts' mean size"}, "clean_face's_top_atoms'_binding_energies_in_r²SCAN_eV": ["O bonded to 3 In, 0.0 Å deep: 534.11", "In bonded to 6 O, 0.8 Å deep: 448.85", "In bonded to 6 O, 1.1 Å deep: 449.18", "In bonded to 5 O, 0.9 Å deep: 449.55", "O bonded to 4 In, 1.8 Å deep: 534.76", "O bonded to 3 In, 0.4 Å deep: 534.51", "O bonded to 3 In, 0.5 Å deep: 534.94"], "structure": {"about": "In Å, with z along the outward normal. The atoms with lines are numbered, and the rest of the species and the slab's nearest atoms follow.", "cell_ang": [[14.324, 0.0, 0.0], [-7.162, 12.405, 0.0], [0.0, 0.0, 20.0]], "atoms": ["F1 0.00 0.00 0.00", "In2 1.75 0.69 -1.18", "O3 3.48 -0.47 -0.21", "H 3.53 -0.58 0.75", "O 0.01 1.34 -2.17", "O 1.67 -1.22 -2.16", "O 1.79 2.76 -0.63", "O 3.55 1.37 -2.30", "In -1.80 0.52 -1.33", "In 5.29 0.55 -1.24", "In 3.44 -2.39 -1.54", "O 5.15 -1.34 -2.39", "O -1.54 -1.68 -1.81", "In 0.19 -2.79 -1.64", "In -0.12 3.41 -1.24", "In 3.68 3.44 -1.40", "O -2.06 2.64 -0.81", "O 6.93 -0.53 -0.37", "O 5.01 -3.57 -0.71", "O 5.31 2.49 -0.35"]}, "run_times": ["the ground state of a slab in VASP, in PBEsol and then r²SCAN and then HSE06, with its answer to a field (122 atoms): 3,415 s on 16 vCPUs (AMD EPYC).", "a core hole of a slab in VASP, in PBEsol and then r²SCAN and then HSE06, 3 runs (122 atoms): 1,832 to 2,291 s each on 16 vCPUs (AMD EPYC, Intel Xeon)."]}